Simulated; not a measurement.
{"material": "amorphous Ge₄₄Se₅₆", "family": "selector and phase-change alloys", "design": {"base": "Ge", "second": "Se", "second_percent": 56, "third": null, "third_percent": 0, "fourth": null, "fourth_percent": 0}, "nominal_atomic_percent": {"Ge": 44.0, "Se": 56.0}, "method": "One cell of this glass, which learned potentials quenched from the melt and DFT then relaxed. One cell's values scatter about the glass's. The melts were cooled under a load, which was chosen to bring six trial glasses near their measured densities. So fast a quench leaves more disorder than a real glass has, and the composition may really crystallise or unmix. VASP then calculated the cells in r²SCAN+rVV10 at one k-point, without spin. A cell counts as relaxed if no force is over 0.15 eV/Å. A learned potential proposes how the ions follow a strain or a field, and directions in which it slides are pinned. That can leave one cell's modulus a fifth too high. The moduli are Voigt's averages, an upper bound. Neighbours are counted within 0.4 Å of the sum of their covalent radii but not across four-membered rings, and their means are over the atoms. The mean bond length averages each kind of bond's median. The formation energy is from the elements' crystals and molecules, whose runs had their own cutoff and k-meshes, with no correction. The electrons' responses are plain r²SCAN's. The spectrum is of independent electrons on a finer mesh, with the empty bands raised by HSE06's shift. Tauc's line is fitted where α is 100,000 to 400,000 per cm. The index is at 1550 nm, from that spectrum alone. The index leaves out the defects' absorption, below the Tauc gap or under 0.25 eV in r²SCAN. A nearly gapless cell's index can be a fifth from the others'.", "check_against_measurements": {"summary": "Against measurements on chalcogenide films and glasses, this method's mean error, and its root-mean-square error in a change, were: density 3% low and 4% (32 cases, and 1 with no value); Young's modulus 14% low and 20% (32 cases); index 7% high and 11% (18 cases); dielectric constant κ 4% high and 24% (8 cases, and 2 with no value); Tauc gap 22% low and 29% (27 cases). Over amorphous materials of all sorts, they were 1% high and 2% for 50 bond lengths, and 1% high and 13% for 53 coordination numbers. Between like materials the Tauc gap did no better than predicting no change. There were too few cases to judge dielectric constant κ. No formation energy or thermal conductivity was compared.", "properties": {"density": {"bar": "met", "least_change_taken_as_resolved": "10%"}, "Young's modulus": {"bar": "missed, with an error in a change of 20%, against a bar of 13% and 44% for predicting no change", "least_change_taken_as_resolved": "22%"}, "refractive index": {"bar": "missed, with an error in a change of 11%, against a bar of 3.5% and 22% for predicting no change", "least_change_taken_as_resolved": "13%"}, "mean bond length": {"bar": "missed, with an error in a change of 2.7% among films, against a bar of 2% and 22% for predicting no change", "least_change_taken_as_resolved": "4%"}, "mean coordination number": {"bar": "missed, with an error in a change of 13% (15% among films), against a bar of 10% and 69% for predicting no change", "least_change_taken_as_resolved": "17%"}}, "failed": {"Tauc gap, between like materials": "an error in a change of 29%, against a bar of 9% and 24% for predicting no change"}}, "atoms_in_the_cell": {"Ge": 44, "Se": 56}, "density_g_per_cm3": 4.625, "youngs_modulus_gpa": 27.141, "mean_coordination": 2.88, "mean_bond_length_angstrom": 2.452, "formation_energy_ev_per_atom": -0.158, "static_dielectric_constant": 16.336, "refractive_index": 3.055, "tauc_gap_ev": 1.135, "bulk_modulus_gpa": 19.42, "shear_modulus_gpa": 10.71, "electronic_dielectric_constant": 8.825, "hse06_gap_between_levels_at_gamma_ev": 1.318, "failures": [], "structure_from_the_learned_potential": {"cubic_cell_side_angstrom": 13.928, "positions_angstrom": {"Ge": [[1.495, 1.818, 4.957], [10.419, 12.441, 2.26], [11.279, 6.943, 11.631], [11.736, 10.091, 9.736], [0.625, 5.967, 6.641], [13.879, 4.106, 0.108], [2.275, 1.18, 12.428], [1.633, 4.895, 2.992], [0.997, 7.466, 12.038], [12.771, 9.432, 5.625], [13.366, 13.749, 9.417], [3.087, 0.439, 8.017], [5.845, 13.485, 4.98], [10.838, 13.903, 9.476], [5.231, 12.721, 10.938], [8.695, 3.519, 5.373], [6.874, 8.023, 10.981], [1.369, 3.317, 9.57], [4.865, 1.551, 13.361], [12.349, 12.447, 0.777], [1.45, 12.832, 1.127], [4.413, 5.096, 5.655], [0.037, 12.578, 7.002], [10.478, 8.866, 3.491], [6.755, 4.427, 6.621], [9.989, 5.352, 8.237], [8.323, 6.022, 2.584], [4.538, 10.8, 8.165], [10.493, 4.321, 0.234], [4.994, 13.762, 2.623], [8.36, 11.293, 10.599], [11.42, 12.181, 12.448], [4.894, 1.26, 6.614], [6.428, 10.141, 2.706], [7.936, 12.83, 13.789], [4.107, 9.145, 11.589], [3.344, 5.232, 0.134], [4.042, 9.258, 4.673], [7.008, 5.026, 13.3], [3.589, 8.123, 7.66], [9.249, 1.209, 6.228], [12.755, 6.697, 9.57], [11.265, 12.351, 4.572], [11.98, 5.614, 3.023]], "Se": [[10.1, 10.243, 12.167], [8.393, 7.647, 4.244], [3.895, 2.648, 4.896], [10.043, 11.745, 8.711], [0.919, 7.953, 9.72], [11.805, 4.521, 12.237], [13.551, 11.687, 4.487], [11.356, 7.519, 7.823], [4.721, 7.175, 10.4], [8.179, 6.149, 11.602], [7.927, 9.2, 9.285], [8.192, 3.683, 3.07], [11.507, 0.486, 5.773], [5.424, 7.778, 5.94], [6.836, 0.649, 12.28], [8.178, 13.239, 5.262], [2.251, 3.21, 1.45], [13.865, 1.675, 10.923], [0.292, 4.082, 4.81], [2.619, 12.266, 7.056], [13.37, 4.558, 8.436], [5.001, 3.96, 12.521], [10.258, 0.214, 11.811], [10.247, 6.547, 1.156], [2.716, 13.164, 3.134], [10.313, 10.368, 5.591], [5.794, 12.084, 1.141], [10.602, 4.7, 5.9], [7.579, 6.166, 7.904], [3.538, 6.113, 3.655], [13.626, 0.516, 1.037], [4.041, 9.28, 2.381], [13.302, 11.809, 11.011], [3.723, 0.848, 10.32], [5.767, 11.039, 5.212], [8.487, 3.195, 13.619], [12.929, 8.087, 13.053], [6.066, 12.671, 8.598], [13.533, 10.321, 7.825], [9.367, 10.387, 1.842], [2.941, 5.436, 7.524], [9.075, 0.318, 1.594], [1.603, 5.116, 12.194], [6.434, 6.431, 1.19], [2.589, 8.662, 13.316], [0.134, 10.839, 1.135], [9.225, 1.521, 8.609], [3.137, 10.829, 10.265], [6.193, 9.602, 12.657], [1.164, 1.761, 7.479], [6.082, 2.68, 8.088], [2.058, 9.181, 5.836], [5.556, 1.921, 1.73], [0.21, 6.295, 1.659], [2.59, 12.751, 13.019], [11.745, 3.322, 1.974]]}}, "structure_relaxed_by_dft": {"cubic_cell_side_angstrom": 13.985, "positions_angstrom": {"Ge": [[1.486, 1.751, 5.031], [10.411, 12.507, 2.275], [11.309, 6.911, 11.618], [11.742, 10.17, 9.816], [0.685, 5.919, 6.69], [13.979, 4.072, 0.122], [2.175, 1.279, 12.434], [1.646, 4.876, 3.034], [0.975, 7.476, 12.076], [12.78, 9.431, 5.676], [13.492, 13.728, 9.464], [3.086, 0.371, 8.101], [5.886, 13.519, 4.937], [10.959, 0.009, 9.497], [5.319, 12.857, 11.015], [8.694, 3.556, 5.393], [6.95, 8.085, 11.063], [1.421, 3.304, 9.605], [4.865, 1.561, 13.41], [12.372, 12.608, 0.835], [1.456, 12.934, 1.08], [4.376, 4.931, 5.733], [0.036, 12.656, 6.974], [10.465, 8.821, 3.585], [6.749, 4.407, 6.665], [10.008, 5.388, 8.253], [8.319, 6.067, 2.623], [4.54, 10.862, 8.219], [10.497, 4.355, 0.266], [5.023, 13.802, 2.575], [8.374, 11.405, 10.641], [11.451, 12.309, 12.548], [4.908, 1.136, 6.67], [6.583, 10.222, 2.64], [7.939, 12.878, 13.78], [4.111, 9.189, 11.619], [3.36, 5.298, 0.161], [4.166, 9.305, 4.641], [7.02, 5.057, 13.366], [3.546, 8.296, 7.64], [9.304, 1.259, 6.241], [12.812, 6.649, 9.577], [11.265, 12.363, 4.575], [12.015, 5.635, 3.053]], "Se": [[10.11, 10.37, 12.21], [8.27, 7.722, 4.251], [3.902, 2.594, 4.923], [10.093, 11.848, 8.755], [0.879, 7.932, 9.74], [11.798, 4.506, 12.298], [13.533, 11.676, 4.471], [11.431, 7.512, 7.821], [4.807, 7.257, 10.399], [8.281, 6.244, 11.756], [8.057, 9.244, 9.379], [8.137, 3.731, 3.103], [11.532, 0.466, 5.752], [5.444, 7.853, 6.038], [6.871, 0.687, 12.271], [8.205, 13.299, 5.383], [2.317, 3.24, 1.438], [13.933, 1.663, 10.956], [0.298, 4.032, 4.852], [2.624, 12.26, 7.118], [13.428, 4.506, 8.468], [4.999, 4.008, 12.589], [10.339, 0.283, 11.825], [10.294, 6.593, 1.213], [2.748, 13.186, 3.096], [10.299, 10.365, 5.61], [5.768, 12.153, 1.037], [10.575, 4.821, 5.879], [7.545, 6.121, 8.017], [3.517, 6.104, 3.803], [13.719, 0.608, 1.052], [4.297, 9.174, 2.339], [13.318, 11.845, 11.084], [3.745, 0.922, 10.367], [5.884, 11.084, 5.165], [8.473, 3.216, 13.756], [12.925, 8.084, 13.049], [6.089, 12.745, 8.616], [13.528, 10.406, 7.843], [9.743, 10.314, 1.704], [2.981, 5.377, 7.628], [8.961, 0.271, 1.648], [1.624, 5.138, 12.267], [6.439, 6.457, 1.213], [2.55, 8.728, 13.33], [0.108, 10.968, 1.087], [9.373, 1.601, 8.622], [3.126, 10.848, 10.289], [6.19, 9.627, 12.738], [1.154, 1.708, 7.556], [6.095, 2.613, 8.095], [2.121, 9.337, 5.719], [5.651, 1.903, 1.715], [0.248, 6.276, 1.653], [2.546, 12.888, 13.007], [11.726, 3.34, 2.016]]}}, "run_times": ["melt and quench on a learned NEP in LAMMPS, and an anneal on PET-MAD-S 1.6, 6 runs (100 atoms): 723 to 1,231 s each on 4 vCPUs (AMD EPYC, Intel Xeon).", "r²SCAN+rVV10 relaxation in VASP, 6 runs (100 atoms): 414 to 1,139 s each on 16 vCPUs (AMD EPYC, Intel Xeon).", "r²SCAN response to a field in VASP, 4 runs (100 atoms): 1,394 to 2,604 s each on 16 vCPUs (AMD EPYC, Intel Xeon).", "r²SCAN+rVV10 force constants in VASP, 4 runs (100 atoms): 352 to 466 s each on 16 vCPUs (Intel Xeon).", "r²SCAN+rVV10 elastic constants in VASP, 6 runs (100 atoms): 584 to 890 s each on 16 vCPUs (AMD EPYC, Intel Xeon).", "HSE06 levels in VASP, 4 runs (100 atoms): 144 to 190 s each on 16 vCPUs (AMD EPYC, Intel Xeon).", "r²SCAN optical spectrum in VASP, 4 runs (100 atoms): 378 to 600 s each on 16 vCPUs (AMD EPYC, Intel Xeon)."]}